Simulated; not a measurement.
{"material": "amorphous Ta₂O₅ on GaSb", "family": "amorphous insulators on silicon, germanium and other cubic channels", "design": {"channel": "GaSb", "host": "Ta", "guest": null, "share": 0.4, "nitrogen": 0}, "what": "one periodic stack of amorphous Ta₂O₅ and GaSb(001), with two interfaces", "formula": "Ga48Ta42O117Sb40", "method": "A stack is periodic, with two abrupt interfaces on GaSb(001), and has no native oxide, interlayer, hydrogen or fixed charge. Both of the channel's faces end in Ga. The insulator has just enough extra anions to take the electrons of the faces' cut bonds. The insulator was melted and quenched between the faces by the learned potential PET-MAD, with every mass set to 25 u, under restraints that keep the channel whole, its back bonds free of anions, the anions apart and the film unpolarised. Then r²SCAN relaxed it for up to about eight steps at one k-point, with the channel's inner planes held, and lined up the two sides by the potentials at their atoms. The insulator's edges are medians over 6 cells of the glass alone, which PET-MAD quenched and r²SCAN relaxed. They are from PBE0 with 1/ε∞ of exact exchange, in one snapshot of PET-MAD's zero-point and 300 K vibrations. The channel's edges are HSE06's at r²SCAN's lattice, with the valence edge raised as spin–orbit coupling raises r²SCAN's. The code is our DFT code, but for the channel's lattice and spin–orbit shift and the glass's ε∞, which are VASP's.", "check_against_measurements": {"summary": "This method failed its check, against internal photoemission from one group on 12 channels and photoemission from seven groups on silicon. Between channels, a change in the insulator's conduction edge over the channel's valence edge was 0.68 eV off (root mean square), where 0.5 was allowed and predicting no change gives 0.70. A change of insulator was 0.69 eV off for electrons, against 0.64, and 0.87 for holes, against 0.92. Without silica, both were about twice as far off as predicting no change. Against internal photoemission, the conduction edges of insulators other than silica lay 0.5 eV too low on silicon, on average, and 0.5 eV too high on germanium. Barriers for holes were 0.7 eV too high on average, and Al₂O₃'s and HfO₂'s on silicon 0.9 to 2.3 eV too high. Nine of the alloy channels weren't compared, SiGe among them. The channel's gap, which the barrier for electrons subtracts, is unchecked, as are the density, the permittivity and the bonds.", "properties": {}}, "caveats": ["The potential feels no long-range field, and it sets where the ions near the interface end up, and so the interface's dipole. Melting eight pairs again in r²SCAN moved their mean barriers by up to 0.7 eV, and the standard errors leave that out.", "A stack has a gap if r²SCAN gives it over 0.3 eV at its one k-point. The others are averaged in, and the mean is unsound if they are the majority.", "By our own rule, a cell is partly crystallised if its cations' strongest Bragg peak is over half a perfect crystal's. Glassy ones have 0.15 to 0.4 of it, and some lie between.", "The hybrid's gaps of these glasses can miss those of real films by about 2 eV either way. Silica's is 9.9 eV against a measured 8.9 (Afanas'ev and Stesmans, 2000)."], "this_stack": {"electron_barrier_ev": 1.26, "hole_barrier_ev": 3.902, "r2scan_gap_at_one_k_point_ev": 1.105}, "mean_of_all_stacks": {"electron_barrier_ev": 1.364, "hole_barrier_ev": 3.799, "percent_with_a_gap": 100.0}, "partly_crystallised": false, "strongest_bragg_peak_of_the_cations": 0.207, "mean_atom_of_the_channel_faces": {"bonds_to_insulator_anions": 2.125, "bonds_to_insulator_cations": 0.0, "bonds_along_the_face": 0.0, "share_with_under_four_bonds": 0.0}, "largest_force_left_ev_angstrom": 0.673, "quench_ps": 14.1, "structure_from_learned_potential": {"lattice_angstrom": [[12.272, 0.0, 0.0], [0.0, 12.272, 0.0], [0.0, 0.0, 34.027]], "sites_fractional": [["Ga", 0.9733, 0.9895, 0.4511], ["Ga", 0.285, 0.2873, 0.4528], ["Ga", 0.0414, 0.5541, 0.4541], ["Ga", 0.2275, 0.7493, 0.4532], ["Ga", 0.5318, 0.0216, 0.44], ["Ga", 0.7288, 0.223, 0.4435], ["Ga", 0.4703, 0.4843, 0.4567], ["Ga", 0.7836, 0.7824, 0.4559], ["Sb", 0.1306, 0.3874, 0.4099], ["Sb", 0.3758, 0.1344, 0.4062], ["Sb", 0.1158, 0.8785, 0.4063], ["Sb", 0.374, 0.6328, 0.4098], ["Sb", 0.616, 0.3791, 0.4084], ["Sb", 0.88, 0.1281, 0.402], ["Sb", 0.6349, 0.8689, 0.4007], ["Sb", 0.882, 0.635, 0.4079], ["Ga", 0.0094, 0.2604, 0.3618], ["Ga", 0.2493, 0.0014, 0.3626], ["Ga", 0.0007, 0.7524, 0.3599], ["Ga", 0.2546, 0.5051, 0.3626], ["Ga", 0.5016, 0.2538, 0.3603], ["Ga", 0.7524, 0.0016, 0.3588], ["Ga", 0.4983, 0.748, 0.361], ["Ga", 0.7513, 0.5018, 0.3638], ["Sb", 0.125, 0.125, 0.3156], ["Sb", 0.375, 0.375, 0.3156], ["Sb", 0.125, 0.625, 0.3156], ["Sb", 0.375, 0.875, 0.3156], ["Sb", 0.625, 0.125, 0.3156], ["Sb", 0.875, 0.375, 0.3156], ["Sb", 0.625, 0.625, 0.3156], ["Sb", 0.875, 0.875, 0.3156], ["Ga", 0.0, 0.0, 0.2705], ["Ga", 0.25, 0.25, 0.2705], ["Ga", 0.0, 0.5, 0.2705], ["Ga", 0.25, 0.75, 0.2705], ["Ga", 0.5, 0.0, 0.2705], ["Ga", 0.75, 0.25, 0.2705], ["Ga", 0.5, 0.5, 0.2705], ["Ga", 0.75, 0.75, 0.2705], ["Sb", 0.125, 0.375, 0.2254], ["Sb", 0.375, 0.125, 0.2254], ["Sb", 0.125, 0.875, 0.2254], ["Sb", 0.375, 0.625, 0.2254], ["Sb", 0.625, 0.375, 0.2254], ["Sb", 0.875, 0.125, 0.2254], ["Sb", 0.625, 0.875, 0.2254], ["Sb", 0.875, 0.625, 0.2254], ["Ga", 0.0, 0.25, 0.1803], ["Ga", 0.25, 0.0, 0.1803], ["Ga", 0.0, 0.75, 0.1803], ["Ga", 0.25, 0.5, 0.1803], ["Ga", 0.5, 0.25, 0.1803], ["Ga", 0.75, 0.0, 0.1803], ["Ga", 0.5, 0.75, 0.1803], ["Ga", 0.75, 0.5, 0.1803], ["Sb", 0.125, 0.125, 0.1352], ["Sb", 0.375, 0.375, 0.1352], ["Sb", 0.125, 0.625, 0.1352], ["Sb", 0.375, 0.875, 0.1352], ["Sb", 0.625, 0.125, 0.1352], ["Sb", 0.875, 0.375, 0.1352], ["Sb", 0.625, 0.625, 0.1352], ["Sb", 0.875, 0.875, 0.1352], ["Ga", 0.0005, 0.9937, 0.0903], ["Ga", 0.2429, 0.2564, 0.092], ["Ga", 0.008, 0.4909, 0.0916], ["Ga", 0.2527, 0.7518, 0.0876], ["Ga", 0.4937, 0.0008, 0.0895], ["Ga", 0.7522, 0.2498, 0.0903], ["Ga", 0.4993, 0.5032, 0.0909], ["Ga", 0.745, 0.7578, 0.0877], ["Sb", 0.1302, 0.3735, 0.0411], ["Sb", 0.3569, 0.128, 0.0484], ["Sb", 0.1179, 0.8682, 0.0419], ["Sb", 0.3889, 0.6306, 0.0425], ["Sb", 0.6297, 0.3819, 0.0482], ["Sb", 0.8718, 0.1157, 0.0467], ["Sb", 0.6035, 0.8739, 0.0424], ["Sb", 0.8917, 0.6242, 0.0519], ["Ga", 0.0245, 0.2095, 0.0046], ["Ga", 0.2151, 0.0234, 0.0013], ["Ga", 0.0302, 0.7032, 0.9981], ["Ga", 0.2813, 0.4896, 0.9993], ["Ga", 0.4739, 0.2744, 0.0123], ["Ga", 0.734, 0.0006, 0.0012], ["Ga", 0.5415, 0.702, 0.9867], ["Ga", 0.7579, 0.5162, 0.0074], ["Ta", 0.6703, 0.1945, 0.7888], ["O", 0.9029, 0.8665, 0.787], ["O", 0.6568, 0.0948, 0.4656], ["Ta", 0.8274, 0.8368, 0.6816], ["Ta", 0.1272, 0.3409, 0.7659], ["Ta", 0.7827, 0.7533, 0.9547], ["O", 0.7537, 0.6973, 0.674], ["Ta", 0.8764, 0.6105, 0.8693], ["O", 0.3564, 0.0825, 0.63], ["O", 0.8183, 0.0894, 0.5211], ["O", 0.7983, 0.3099, 0.4813], ["Ta", 0.6472, 0.6046, 0.6972], ["O", 0.058, 0.0508, 0.4898], ["Ta", 0.333, 0.1259, 0.5795], ["O", 0.4655, 0.4763, 0.5754], ["O", 0.5631, 0.5004, 0.8091], ["O", 0.7909, 0.8661, 0.9145], ["O", 0.539, 0.1842, 0.8128], ["Ta", 0.6477, 0.6317, 0.8081], ["O", 0.5977, 0.0764, 0.6214], ["O", 0.3184, 0.8053, 0.6665], ["O", 0.6742, 0.8341, 0.4912], ["O", 0.7189, 0.8901, 0.6384], ["Ta", 0.2544, 0.315, 0.8646], ["Ta", 0.7548, 0.9041, 0.7844], ["O", 0.7944, 0.8645, 0.9915], ["O", 0.5722, 0.1539, 0.8889], ["Ta", 0.0228, 0.7511, 0.6013], ["O", 0.9781, 0.3911, 0.7988], ["O", 0.8472, 0.9217, 0.4729], ["O", 0.7498, 0.8547, 0.7314], ["Ta", 0.055, 0.1153, 0.7727], ["O", 0.0374, 0.4307, 0.9386], ["Ta", 0.4117, 0.5269, 0.8212], ["O", 0.9568, 0.8003, 0.7136], ["O", 0.3617, 0.3893, 0.8262], ["O", 0.2736, 0.6151, 0.8224], ["O", 0.1535, 0.0442, 0.8835], ["O", 0.9399, 0.8175, 0.6395], ["O", 0.1286, 0.5027, 0.7596], ["O", 0.1967, 0.4537, 0.8801], ["O", 0.2776, 0.7122, 0.7368], ["Ta", 0.8746, 0.1431, 0.5677], ["Ta", 0.444, 0.4376, 0.9317], ["O", 0.9613, 0.1674, 0.8136], ["O", 0.8804, 0.4311, 0.8755], ["O", 0.4184, 0.7628, 0.9485], ["O", 0.6183, 0.7615, 0.9371], ["O", 0.867, 0.7555, 0.8556], ["Ta", 0.5984, 0.929, 0.6054], ["Ta", 0.7881, 0.6271, 0.5471], ["O", 0.1623, 0.689, 0.6187], ["O", 0.6496, 0.6327, 0.7511], ["O", 0.6152, 0.0361, 0.6965], ["O", 0.9485, 0.033, 0.9023], ["Ta", 0.5216, 0.6845, 0.9026], ["O", 0.8271, 0.4397, 0.9678], ["O", 0.1299, 0.6236, 0.9699], ["Ta", 0.0559, 0.1416, 0.916], ["O", 0.0022, 0.0144, 0.7363], ["O", 0.7357, 0.2215, 0.6769], ["O", 0.5987, 0.3615, 0.6329], ["O", 0.4907, 0.3975, 0.7145], ["O", 0.5023, 0.2107, 0.6766], ["O", 0.2449, 0.3528, 0.7255], ["Ta", 0.1292, 0.536, 0.9218], ["O", 0.8162, 0.6824, 0.4999], ["O", 0.2932, 0.9541, 0.9639], ["Ta", 0.6353, 0.2003, 0.9356], ["O", 0.4437, 0.7973, 0.8745], ["O", 0.1369, 0.6496, 0.4749], ["O", 0.6502, 0.276, 0.7449], ["O", 0.1733, 0.2387, 0.9042], ["O", 0.4984, 0.9732, 0.825], ["O", 0.437, 0.2389, 0.5766], ["O", 0.2876, 0.5654, 0.6762], ["O", 0.1892, 0.1783, 0.769], ["O", 0.9698, 0.4861, 0.4958], ["O", 0.8121, 0.0914, 0.6127], ["Ta", 0.6137, 0.318, 0.6901], ["Ta", 0.3516, 0.8799, 0.9223], ["Ta", 0.5001, 0.6159, 0.5498], ["O", 0.298, 0.8513, 0.4856], ["Ta", 0.7329, 0.0755, 0.6624], ["O", 0.6967, 0.6482, 0.99], ["O", 0.0968, 0.7379, 0.781], ["O", 0.5137, 0.624, 0.6771], ["O", 0.0994, 0.9774, 0.8024], ["Ta", 0.8903, 0.3596, 0.9283], ["O", 0.0314, 0.8591, 0.8647], ["O", 0.1101, 0.1069, 0.9723], ["O", 0.4295, 0.8531, 0.7588], ["O", 0.3808, 0.3796, 0.4743], ["O", 0.4399, 0.5473, 0.8793], ["O", 0.4973, 0.9116, 0.6478], ["O", 0.3787, 0.3334, 0.8997], ["O", 0.6435, 0.6616, 0.5655], ["Ta", 0.9135, 0.3063, 0.8348], ["O", 0.1803, 0.9007, 0.7328], ["O", 0.6264, 0.6609, 0.865], ["O", 0.867, 0.2952, 0.5669], ["O", 0.288, 0.866, 0.8212], ["O", 0.9302, 0.7211, 0.9591], ["O", 0.3295, 0.0083, 0.5448], ["O", 0.3661, 0.3889, 0.6492], ["O", 0.911, 0.6602, 0.5779], ["O", 0.4136, 0.0036, 0.897], ["Ta", 0.3179, 0.8596, 0.7199], ["O", 0.16, 0.3187, 0.8195], ["Ta", 0.8892, 0.3727, 0.5163], ["O", 0.0279, 0.6065, 0.8864], ["O", 0.23, 0.8344, 0.8949], ["O", 0.9635, 0.2351, 0.9553], ["Ta", 0.0318, 0.8654, 0.7548], ["O", 0.4787, 0.6854, 0.8089], ["O", 0.7886, 0.9715, 0.8383], ["O", 0.0554, 0.8523, 0.5683], ["O", 0.7136, 0.0816, 0.9565], ["O", 0.7646, 0.2744, 0.8216], ["O", 0.513, 0.579, 0.9478], ["O", 0.8442, 0.9959, 0.6852], ["O", 0.2329, 0.2039, 0.494], ["O", 0.0174, 0.1052, 0.5674], ["O", 0.3962, 0.6604, 0.5967], ["O", 0.6902, 0.4589, 0.692], ["Ta", 0.8807, 0.9091, 0.8747], ["O", 0.7961, 0.623, 0.9132], ["Ta", 0.4603, 0.0989, 0.8557], ["Ta", 0.4341, 0.8354, 0.8145], ["O", 0.7879, 0.4793, 0.5418], ["Ta", 0.1599, 0.9222, 0.8524], ["O", 0.3315, 0.1701, 0.8482], ["O", 0.787, 0.5786, 0.8215], ["O", 0.6595, 0.7996, 0.8039], ["Ta", 0.4752, 0.0542, 0.671], ["Ta", 0.4091, 0.8871, 0.5206], ["O", 0.4016, 0.387, 0.9854], ["Ta", 0.7093, 0.9773, 0.5026], ["O", 0.9729, 0.2511, 0.8846], ["O", 0.5285, 0.5424, 0.5039], ["O", 0.6815, 0.9612, 0.5566], ["O", 0.5127, 0.9683, 0.493], ["O", 0.354, 0.5251, 0.7593], ["O", 0.4348, 0.7301, 0.5229], ["O", 0.7113, 0.0544, 0.7734], ["O", 0.2833, 0.5055, 0.9448], ["O", 0.0176, 0.2546, 0.7441], ["O", 0.5339, 0.1847, 0.976], ["O", 0.4863, 0.8792, 0.5713], ["O", 0.3735, 0.0055, 0.7075], ["Ta", 0.3045, 0.6751, 0.6392], ["Ta", 0.1097, 0.1606, 0.5213], ["O", 0.5725, 0.3585, 0.9344], ["Ta", 0.2047, 0.6285, 0.774], ["O", 0.2006, 0.1872, 0.5717], ["Ta", 0.4637, 0.3621, 0.6104], ["Ta", 0.3507, 0.4509, 0.7096], ["O", 0.7665, 0.2729, 0.9193], ["O", 0.0151, 0.2743, 0.5114]]}, "structure_after_r2scan": {"lattice_angstrom": [[12.272, 0.0, 0.0], [0.0, 12.272, 0.0], [0.0, 0.0, 34.027]], "sites_fractional": [["Ga", 0.9847, 0.9728, 0.4495], ["Ga", 0.2884, 0.2779, 0.4486], ["Ga", 0.0405, 0.5268, 0.4512], ["Ga", 0.2174, 0.7269, 0.4515], ["Ga", 0.533, 0.0037, 0.4391], ["Ga", 0.7273, 0.2083, 0.4439], ["Ga", 0.4676, 0.4779, 0.4545], ["Ga", 0.7786, 0.7664, 0.4542], ["Sb", 0.1336, 0.3754, 0.4067], ["Sb", 0.3838, 0.1267, 0.4049], ["Sb", 0.1204, 0.8665, 0.4042], ["Sb", 0.3736, 0.6268, 0.4087], ["Sb", 0.6178, 0.3703, 0.4096], ["Sb", 0.8827, 0.1175, 0.4035], ["Sb", 0.639, 0.8601, 0.3985], ["Sb", 0.8836, 0.6228, 0.4085], ["Ga", 0.0047, 0.2549, 0.361], ["Ga", 0.25, 0.9996, 0.3619], ["Ga", 0.9958, 0.7463, 0.3593], ["Ga", 0.2531, 0.5025, 0.3611], ["Ga", 0.5016, 0.2523, 0.3594], ["Ga", 0.7527, 0.0004, 0.3581], ["Ga", 0.4949, 0.7449, 0.3598], ["Ga", 0.7499, 0.498, 0.3637], ["Sb", 0.125, 0.125, 0.3156], ["Sb", 0.375, 0.375, 0.3156], ["Sb", 0.125, 0.625, 0.3156], ["Sb", 0.375, 0.875, 0.3156], ["Sb", 0.625, 0.125, 0.3156], ["Sb", 0.875, 0.375, 0.3156], ["Sb", 0.625, 0.625, 0.3156], ["Sb", 0.875, 0.875, 0.3156], ["Ga", 0.0, 0.0, 0.2705], ["Ga", 0.25, 0.25, 0.2705], ["Ga", 0.0, 0.5, 0.2705], ["Ga", 0.25, 0.75, 0.2705], ["Ga", 0.5, 0.0, 0.2705], ["Ga", 0.75, 0.25, 0.2705], ["Ga", 0.5, 0.5, 0.2705], ["Ga", 0.75, 0.75, 0.2705], ["Sb", 0.125, 0.375, 0.2254], ["Sb", 0.375, 0.125, 0.2254], ["Sb", 0.125, 0.875, 0.2254], ["Sb", 0.375, 0.625, 0.2254], ["Sb", 0.625, 0.375, 0.2254], ["Sb", 0.875, 0.125, 0.2254], ["Sb", 0.625, 0.875, 0.2254], ["Sb", 0.875, 0.625, 0.2254], ["Ga", 0.0, 0.25, 0.1803], ["Ga", 0.25, 0.0, 0.1803], ["Ga", 0.0, 0.75, 0.1803], ["Ga", 0.25, 0.5, 0.1803], ["Ga", 0.5, 0.25, 0.1803], ["Ga", 0.75, 0.0, 0.1803], ["Ga", 0.5, 0.75, 0.1803], ["Ga", 0.75, 0.5, 0.1803], ["Sb", 0.125, 0.125, 0.1352], ["Sb", 0.375, 0.375, 0.1352], ["Sb", 0.125, 0.625, 0.1352], ["Sb", 0.375, 0.875, 0.1352], ["Sb", 0.625, 0.125, 0.1352], ["Sb", 0.875, 0.375, 0.1352], ["Sb", 0.625, 0.625, 0.1352], ["Sb", 0.875, 0.875, 0.1352], ["Ga", 0.0021, 0.9929, 0.0904], ["Ga", 0.2435, 0.2564, 0.0914], ["Ga", 0.0095, 0.4885, 0.092], ["Ga", 0.2544, 0.754, 0.0877], ["Ga", 0.493, 1.0, 0.0902], ["Ga", 0.7541, 0.2487, 0.0907], ["Ga", 0.5004, 0.4999, 0.0901], ["Ga", 0.7436, 0.7597, 0.0889], ["Sb", 0.1306, 0.3759, 0.0401], ["Sb", 0.3557, 0.1236, 0.048], ["Sb", 0.1189, 0.8687, 0.0407], ["Sb", 0.3901, 0.6323, 0.0417], ["Sb", 0.6298, 0.3749, 0.0465], ["Sb", 0.8758, 0.1165, 0.0464], ["Sb", 0.6051, 0.875, 0.0422], ["Sb", 0.8886, 0.6233, 0.0538], ["Ga", 0.0252, 0.2126, 0.0033], ["Ga", 0.2158, 0.0243, 0.9991], ["Ga", 0.0241, 0.7033, 0.0006], ["Ga", 0.2443, 0.5303, 0.9992], ["Ga", 0.4729, 0.2644, 0.0111], ["Ga", 0.7368, 0.0047, 0.0022], ["Ga", 0.5515, 0.6963, 0.9892], ["Ga", 0.7617, 0.5108, 0.0083], ["Ta", 0.6749, 0.2018, 0.7849], ["O", 0.9062, 0.8745, 0.7827], ["O", 0.6579, 0.0733, 0.4697], ["Ta", 0.8139, 0.8414, 0.6797], ["Ta", 0.1403, 0.3522, 0.7631], ["Ta", 0.7821, 0.7535, 0.9546], ["O", 0.7297, 0.7045, 0.6744], ["Ta", 0.8796, 0.6119, 0.8694], ["O", 0.348, 0.0829, 0.6273], ["O", 0.8429, 0.0708, 0.5234], ["O", 0.7972, 0.283, 0.484], ["Ta", 0.6424, 0.6005, 0.7013], ["O", 0.0742, 0.025, 0.4884], ["Ta", 0.338, 0.1211, 0.5754], ["O", 0.456, 0.463, 0.5742], ["O", 0.5642, 0.5115, 0.811], ["O", 0.7884, 0.8623, 0.913], ["O", 0.5445, 0.1936, 0.8097], ["Ta", 0.6502, 0.6408, 0.8112], ["O", 0.6073, 0.0838, 0.6131], ["O", 0.3198, 0.8057, 0.6634], ["O", 0.6695, 0.8383, 0.4863], ["O", 0.7096, 0.9021, 0.6384], ["Ta", 0.2644, 0.3193, 0.8637], ["Ta", 0.7586, 0.9105, 0.7836], ["O", 0.793, 0.8681, 0.9893], ["O", 0.5813, 0.1559, 0.8862], ["Ta", 0.9971, 0.7427, 0.5977], ["O", 0.9872, 0.3972, 0.7986], ["O", 0.8603, 0.9004, 0.4718], ["O", 0.7443, 0.8607, 0.7308], ["Ta", 0.0588, 0.128, 0.7672], ["O", 0.0408, 0.4287, 0.9366], ["Ta", 0.4117, 0.5395, 0.8204], ["O", 0.9506, 0.8119, 0.7097], ["O", 0.3691, 0.4, 0.8267], ["O", 0.2725, 0.629, 0.8205], ["O", 0.1494, 0.0545, 0.8764], ["O", 0.9167, 0.8124, 0.636], ["O", 0.1321, 0.5135, 0.758], ["O", 0.1961, 0.4576, 0.8789], ["O", 0.2886, 0.724, 0.7356], ["Ta", 0.9082, 0.1326, 0.5672], ["Ta", 0.4418, 0.4382, 0.9388], ["O", 0.969, 0.1763, 0.8097], ["O", 0.8858, 0.4338, 0.8744], ["O", 0.4045, 0.7653, 0.9418], ["O", 0.6127, 0.7618, 0.9403], ["O", 0.8717, 0.757, 0.8551], ["Ta", 0.5962, 0.9392, 0.599], ["Ta", 0.775, 0.6027, 0.5462], ["O", 0.1412, 0.6953, 0.6158], ["O", 0.6626, 0.6333, 0.7532], ["O", 0.6118, 0.0599, 0.6908], ["O", 0.9543, 0.0292, 0.9037], ["Ta", 0.5116, 0.6927, 0.903], ["O", 0.8331, 0.4389, 0.9678], ["O", 0.128, 0.6163, 0.9747], ["Ta", 0.058, 0.145, 0.9143], ["O", 0.0055, 0.0261, 0.7306], ["O", 0.7393, 0.2296, 0.6671], ["O", 0.5999, 0.3929, 0.6321], ["O", 0.4929, 0.3827, 0.7136], ["O", 0.503, 0.2274, 0.6596], ["O", 0.2563, 0.3711, 0.7242], ["Ta", 0.1309, 0.5345, 0.9202], ["O", 0.797, 0.6706, 0.5005], ["O", 0.2894, 0.96, 0.9592], ["Ta", 0.6302, 0.2048, 0.9353], ["O", 0.4466, 0.8093, 0.8709], ["O", 0.1311, 0.6247, 0.4726], ["O", 0.6573, 0.2683, 0.7377], ["O", 0.1754, 0.2421, 0.901], ["O", 0.5066, 0.9823, 0.8216], ["O", 0.4452, 0.2306, 0.5762], ["O", 0.2759, 0.5738, 0.6763], ["O", 0.1955, 0.1849, 0.7653], ["O", 0.9775, 0.4523, 0.4936], ["O", 0.8303, 0.0841, 0.6099], ["Ta", 0.6193, 0.3222, 0.6843], ["Ta", 0.3479, 0.8888, 0.917], ["Ta", 0.4864, 0.6049, 0.5508], ["O", 0.269, 0.8175, 0.4911], ["Ta", 0.7356, 0.0794, 0.6561], ["O", 0.7012, 0.6433, 0.9898], ["O", 0.101, 0.7494, 0.7745], ["O", 0.4962, 0.5924, 0.6909], ["O", 0.1023, 0.9854, 0.7953], ["Ta", 0.8893, 0.3584, 0.9273], ["O", 0.0311, 0.8686, 0.858], ["O", 0.1128, 0.1127, 0.97], ["O", 0.4361, 0.8663, 0.7548], ["O", 0.3769, 0.3747, 0.4713], ["O", 0.4336, 0.5693, 0.8768], ["O", 0.4963, 0.9238, 0.6448], ["O", 0.3791, 0.346, 0.9006], ["O", 0.6326, 0.6357, 0.5666], ["Ta", 0.9176, 0.3124, 0.8328], ["O", 0.1814, 0.9051, 0.7249], ["O", 0.6238, 0.6738, 0.8659], ["O", 0.884, 0.2846, 0.5699], ["O", 0.2929, 0.8785, 0.8164], ["O", 0.9297, 0.72, 0.9598], ["O", 0.2885, 0.0127, 0.5375], ["O", 0.3671, 0.401, 0.6494], ["O", 0.8926, 0.6365, 0.5794], ["O", 0.4155, 0.0132, 0.8933], ["Ta", 0.3228, 0.8673, 0.7156], ["O", 0.176, 0.3295, 0.8162], ["Ta", 0.893, 0.3478, 0.5169], ["O", 0.0307, 0.6132, 0.8875], ["O", 0.2267, 0.8463, 0.889], ["O", 0.9622, 0.2355, 0.9538], ["Ta", 0.0338, 0.8772, 0.7489], ["O", 0.482, 0.6963, 0.8054], ["O", 0.7946, 0.9748, 0.838], ["O", 0.0124, 0.835, 0.5599], ["O", 0.7117, 0.0937, 0.9595], ["O", 0.7714, 0.2846, 0.8157], ["O", 0.5082, 0.5818, 0.948], ["O", 0.8372, 0.0001, 0.6844], ["O", 0.2298, 0.2004, 0.4896], ["O", 0.0477, 0.0803, 0.5704], ["O", 0.3818, 0.6477, 0.5988], ["O", 0.6964, 0.4599, 0.6945], ["Ta", 0.8826, 0.91, 0.8747], ["O", 0.7962, 0.6249, 0.9123], ["Ta", 0.4687, 0.1063, 0.8528], ["Ta", 0.4389, 0.8458, 0.8107], ["O", 0.7857, 0.4566, 0.5374], ["Ta", 0.1594, 0.9322, 0.846], ["O", 0.3398, 0.1806, 0.8462], ["O", 0.7874, 0.5806, 0.8231], ["O", 0.6635, 0.8067, 0.8039], ["Ta", 0.4706, 0.0626, 0.6659], ["Ta", 0.3775, 0.8838, 0.5193], ["O", 0.4034, 0.3837, 0.9877], ["Ta", 0.7355, 0.9659, 0.5014], ["O", 0.9708, 0.2486, 0.8827], ["O", 0.5081, 0.5471, 0.5021], ["O", 0.693, 0.9374, 0.5547], ["O", 0.4639, 0.946, 0.4829], ["O", 0.3596, 0.536, 0.7595], ["O", 0.4366, 0.7415, 0.533], ["O", 0.7187, 0.0604, 0.7726], ["O", 0.2808, 0.5096, 0.946], ["O", 0.0275, 0.2697, 0.7403], ["O", 0.5143, 0.1808, 0.9694], ["O", 0.4695, 0.9273, 0.5679], ["O", 0.3755, 0.0181, 0.7046], ["Ta", 0.2823, 0.6768, 0.6372], ["Ta", 0.128, 0.1325, 0.5205], ["O", 0.5743, 0.3614, 0.9371], ["Ta", 0.21, 0.6387, 0.7713], ["O", 0.2168, 0.2001, 0.5696], ["Ta", 0.464, 0.3536, 0.6126], ["Ta", 0.3682, 0.4673, 0.7075], ["O", 0.7639, 0.2783, 0.9175], ["O", 0.01, 0.2309, 0.5147]]}, "definitions": "The barrier for holes is the channel's valence edge less the insulator's, and that for electrons is the insulator's conduction edge less the channel's. By our own rule, the glass's valence edge passes over one filled level for every 20 anions, which in oxides usually puts it 0.2 to 0.7 eV under the highest, and with nitrogen can put it further. Its conduction edge passes over up to as many empty levels that are spread over fewer than ten atoms.", "run_times": ["r²SCAN and HSE06 on the channel's crystal in our DFT code (8 atoms): 64 s on 16 vCPUs (AMD EPYC).", "melt, quench and vibrations of the glass with PET-MAD, 6 runs (98 atoms): 900 to 1,981 s each on 4 vCPUs (AMD EPYC, Intel Xeon).", "r²SCAN relaxation of the glass in our DFT code, 6 runs (98 atoms): 135 to 507 s each on 16 vCPUs (AMD EPYC, Intel Xeon).", "levels of the glass in our DFT code, once with HSE06 and twice with dielectric-dependent PBE0, 6 runs (98 atoms): 205 to 414 s each on 16 vCPUs (AMD EPYC).", "melt and quench of the insulator on the channel with PET-MAD, 10 runs (247 atoms): 1,082 to 1,344 s each on 16 vCPUs (AMD EPYC).", "r²SCAN relaxation of the stack in our DFT code, 10 runs (247 atoms): 300 to 1,404 s each on 16 vCPUs (AMD EPYC, Intel Xeon)."]}